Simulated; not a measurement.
{"title": "Selective deposition: binding and first reactions of BuSH [butanethiol] on θ-TaN(0001), with a full layer of NH in the places of the next N", "series": [{"series": "Selective deposition: BuSH [butanethiol] on each surface", "what_changes": "the surface"}, {"series": "Selective deposition: each inhibitor on θ-TaN(0001), with a full layer of NH in the places of the next N", "what_changes": "the inhibitor"}], "method": {"slab": "The slab was cut from the bulk crystal, with 7 atomic layers, and Ta outermost on both sides. The lowest 3 are held at the bulk's places. For this record DFT relaxed all but the 36 held atoms of the slab's 108 (Ta₄₈N₄₈H₁₂), in a periodic cell of 10.15 by 10.15 Å at 120° (0.89 nm²) that is 32.5 Å high.", "dft": "Plane-wave PAW DFT, with a cutoff of 510 eV (around which the plane waves fade out), a 3×3 mesh of k-points shifted from Γ by 0.5 and 0.5 of a step, Gaussian smearing of 0.2 eV and a dipole correction. Each gas is one molecule in a box, at the same cutoff. Structures were converged on r²SCAN+rVV10's own forces, to 0.03 eV/Å unless a doubt says otherwise, by our optimiser, in which a learned potential only chooses the next point. Each energy is then a single point with a search for lower electronic states, magnetic ones included. The values in optB88-vdW, rev-vdW-DF2 and RPBE are such single points on r²SCAN+rVV10's structures, and not those methods' own minima or saddles. RPBE has no dispersion term, so can put a state that dispersion binds, as it does a large adsorbed molecule, far too high.", "search_for_poses": "Poses of the whole molecule were proposed by the learned potential PET-MAD-S 1.6.0 and another learned potential, from 240 starts and by brief heating. DFT relaxed 6 of the lowest. The bound state is the lowest that stayed whole, of those and of the reactions' own starts, and a lower one may exist.", "search_for_reactions": "None of the sorts of reaction that we search suits this molecule and face, so only its binding was calculated. That doesn't show that it can't react.", "states": "All of these are r²SCAN+rVV10's, unless a key names another method. An atom's number is its place in the cell, and a bonded neighbour is any atom within about 1.3 times the sum of the covalent radii, which at a saddle can be a mere contact. An imaginary wavenumber is from DFT's curvature along a direction that the optimiser's model gave, so its size is a lower limit. Atoms' moments are Hirshfeld's. Where a molecule has no bound empty level, its LUMO is a state of its box. The dipole is the whole cell's, and is positive where its positive end is on top. Positions are those of the molecule and the atoms that hold it, with the vacuum along +z."}, "known_errors": ["This method's transition states missed our check against measurements: r²SCAN+rVV10 put 18 of 19, mostly of small molecules on silicon and metals, lower against the gas than experiments do, and was off by 0.38 eV on average (76% of their mean size, or 3.7 decades in a rate at 250 °C), and rev-vdW-DF2 by 0.30 eV (59%). A second check judged r²SCAN+rVV10's mean errors by pass marks that we fixed beforehand. Its measurements are mostly of small molecules, and its desorptions mostly of weakly bound ones, near 200 K. The 55 free-energy barriers to desorption from metals were 22% off, mostly too high, which passes, but is no better than guessing one value for all (rev-vdW-DF2 was 30% off, mostly too low, and misses). Without Au and Ag r²SCAN+rVV10's error is 32%, which would miss. The 31 on bare oxides and graphite were 18% off, which passes (rev-vdW-DF2 was 29% off, and misses). The 20 prefactors of desorption were 1.5 decades off, mostly too high, which only just passes, but is no better than guessing one value for all. The 16 free-energy barriers to a first reaction on metals were 26% off, mostly too low, which misses (rev-vdW-DF2 was 26% off, mostly too low, and misses). The 14 free-energy barriers to a layer's decomposition on metals were 51% off, mostly too high, which misses, and is no better than guessing one value for all (rev-vdW-DF2 was 50% off, and misses). The worst was four times too high, in a perfect layer that left its fragments no free site, and 3 more layers gave no value. The 10 chances that a precursor reacts at a collision were 4.2 decades off, too high in 8, which misses, and is no better than guessing one value for all (rev-vdW-DF2 was 4.0 decades off, too high in 8, and misses). About half of those references are our estimates from the dose that saturates a face, whereas the calculation is for its best site. The 12 chances that H₂ or CH₄ reacts at a collision with a metal were 1.6 decades off, too high in 12, which passes (rev-vdW-DF2 was 1.0 decades off, too high in 10, and passes). The 43 full layers' densities were 27% off, which misses. On metals the outcome was right for 42 of 43 molecules that react on heating, and 18 of 27 that leave whole, which misses. Another 5 of its slowest cases hadn't ended. No rate was checked for a precursor of Mo, Ru or Hf, on a native oxide, or for any precursor on a layer.", "In r²SCAN+rVV10, 39 bound states moved by 0.02 eV on average (1% of the binding), and by 0.2 eV at most. The tops of 34 fastest reactions moved by 0.11 eV (11% of the barrier): four were lower by 0.1 to 0.5 eV, and three were higher, the worst by 0.8 and 1.2 eV. Once a slower reaction's top fell by 0.5 eV, which made it the fastest. Both searches share their potentials and their rules for sites, so they can miss the same path.", "Outside the rates, energies are electronic ones, extrapolated to no smearing, with no zero-point, thermal or entropy terms and no spin–orbit coupling. They hold for this slab and coverage, and the slab's size wasn't varied for this case.", "The face is one ideal slab, without steps, defects or impurities other than any that its description names, and it carries one such molecule in each cell.", "These are calculated steps on ideal slabs, and no forecast of whether or where a film grows, even where the methods agree. A rule that we built on such steps called 22 of 50 published cases of selective deposition rightly (44%), where always saying “no selectivity” gets 25."], "doubts": ["Some of these results are doubtful; see the notes after them."], "binding": {"value": {"quantity": "adsorption energy, which is negative where it binds. With its sign turned it's the barrier to desorption, if none lies in the way of adsorption", "eV": {"r²SCAN+rVV10": -0.63, "optB88-vdW": -0.68, "rev-vdW-DF2": -0.53, "RPBE": 0.35}, "agreement": "The slab's 3 methods with dispersion agree on the sign, and span 0.15 eV, or 24% of r²SCAN+rVV10's value. RPBE, without dispersion, has the opposite sign to r²SCAN+rVV10."}, "relaxed_poses_above_the_lowest_in_r²SCAN+rVV10_eV": "0.00, 0.02, 0.02, 0.04, 0.04, 0.05. These are the relaxations' own energies, before any search for a lower magnetic state.", "held_by": "no bond or hydrogen bond, going by distances", "shortest_distances_Å": {"its H to the face's H": 1.95}, "states": {"the surface alone": {"bonded_neighbours_Å": {"H86": "N85 1.01", "H108": "N107 1.01"}, "bader_charges_e": {"H86": 0.35, "H108": 0.35}, "moments_muB": {"cell": 0.34, "H86": 0.0, "H108": 0.0}, "work_function_eV": 2.92, "cell's_moment_by_method_muB": {"r²SCAN+rVV10": 0.3, "rev-vdW-DF2": 0.0, "optB88-vdW": 0.0, "RPBE": 0.0}, "dipole_e_Å": 1.13}, "the free molecule": {"bonded_neighbours_Å": {"S113": "H123 1.34, C112 1.82", "H123": "S113 1.34"}, "bader_charges_e": {"S113": 0.0, "H123": -0.06}, "homo_lumo_gap_eV": {"r²SCAN+rVV10": 5.37}}, "the bound molecule": {"bonded_neighbours_Å": {"H86": "N85 1.01", "H108": "N107 1.01", "S113": "H123 1.35, C112 1.82", "H123": "S113 1.35"}, "bader_charges_e": {"H86": 0.37, "H108": 0.35, "S113": -0.06, "H123": 0.0, "sum over the atoms from the gas": -0.02}, "moments_muB": {"cell": 0.25, "H86": 0.0, "H108": 0.0, "S113": 0.0, "H123": 0.0}, "work_function_eV": 3.23, "dipole_e_Å": 0.98}}, "vibrations": {"method": "r²SCAN+rVV10, harmonic, with imaginary wavenumbers written as negative", "moving_atoms": "C4H10S", "zero_point_energy_less_the_reactants_eV": 0.03, "wavenumbers_per_cm": [3086, 3079, 3075, 3044, 3021, 3016, 3008, 2997, 2982, 2598, 1499, 1493, 1484, 1473, 1455, 1396, 1374, 1331, 1322, 1311, 1250, 1232, 1134, 1110, 1062, 1022, 962, 902, 859, 760, 733, 706, 396, 395, 334, 273, 166, 159, 148, 112, 82, 71, 43, 35, 25]}, "positions_Å": "N85 -1.69 5.87 15.87; H86 -1.72 5.97 16.88; N107 -1.69 2.92 15.88; H108 -1.68 2.80 16.88; C109 2.53 2.29 19.33; C110 1.80 3.63 19.35; C111 0.28 3.47 19.23; C112 -0.45 4.80 19.27; S113 -2.27 4.67 19.20; H114 2.20 1.66 20.16; H115 2.34 1.75 18.40; H116 3.61 2.43 19.43; H117 2.17 4.26 18.53; H118 2.03 4.17 20.28; H119 0.04 2.96 18.29; H120 -0.09 2.83 20.03; H121 -0.12 5.46 18.46; H122 -0.24 5.32 20.21; H123 -2.35 4.33 17.90"}, "notes_on_the_binding": ["In optB88-vdW the atoms' moments differ much from r²SCAN+rVV10's in the surface alone and the bound molecule.", "In rev-vdW-DF2 the atoms' moments differ much from r²SCAN+rVV10's in the surface alone and the bound molecule.", "In RPBE the atoms' moments differ much from r²SCAN+rVV10's in the surface alone and the bound molecule."], "rates": {"about": "Rates are by transition-state theory, from each named method's energies on r²SCAN+rVV10's structures, with a value for each temperature. The spread is the range of the methods' logarithms. rev-vdW-DF2 and optB88-vdW are close kin, so their agreement shows little. Gases are ideal, with their translation, rigid rotation, symmetry number and spin. Calculated vibrations are r²SCAN+rVV10's harmonic ones, of the whole molecule and of the surface's light atoms that it engages. A small imaginary one counts as real, and any under 50 cm⁻¹ is raised to that. Every site is taken to cover 0.2 nm², to match the calculated one, to ignore its neighbours and to trap each molecule that strikes it while it's empty. Desorption follows from that by detailed balance. “At once” marks a constant over kT/h, about 10¹³ s⁻¹, where this theory fails and no spread is given. Tunnelling, other conformers and a weakly bound molecule's free gliding are left out, so the spread isn't the whole error. These are single steps on an ideal face, and not rates of growth.", "celsius": [150, 250, 350, 450], "gas_pressure_Pa": 10, "log10_collisions_with_a_site_per_second": [4.4, 4.4, 4.3, 4.3], "the_whole_molecule": {"vibrations": "calculated", "entropy_of_adsorption_J_per_mol_K_at_250_C_and_1_bar": -173, "desorption": {"log10_prefactor_per_second_at_250_C": 17.2, "arrhenius_activation_energy_eV_at_250_C": {"r²SCAN+rVV10": 0.52, "optB88-vdW": 0.58}, "log10_rate_constant_per_second": {"r²SCAN+rVV10": [10.9, 12.1, 12.9, "at once"], "rev-vdW-DF2": [12.1, "at once", "at once", "at once"], "optB88-vdW": [10.3, 11.6, 12.5, 13.1], "spread": [1.8, null, null, null]}}, "log10_share_of_sites_taken_if_it_did_not_react": {"r²SCAN+rVV10": [-6.5, -7.8, -8.6, -9.2], "rev-vdW-DF2": [-7.7, -8.7, -9.4, -9.9], "optB88-vdW": [-5.8, -7.2, -8.1, -8.8], "spread": [1.9, 1.5, 1.3, 1.1]}}}, "notes_on_the_results": {"doubts": ["θ-TaN has the structure of WC, and isn't the usual hexagonal phase, ε. Barrier films are mostly cubic or amorphous. The full, ordered layer is an idealised ending.", "The single point of the bound molecule has a force of 0.11 eV/Å, where the run that made its structure had 0.03. That run had no spin, and the single point has moments."]}, "run_times": ["placing of the adsorbate's starts, by geometry alone: 4 s on 4 vCPUs (AMD EPYC).", "relaxations with a learned potential, and not DFT, 2 runs (123 atoms): 2 to 41 s each on one shared H100.", "anneals by molecular dynamics, and relaxations with a learned potential, and not DFT (123 atoms): 42 s on one shared H100.", "search for poses with the learned potential PET-MAD-S 1.6.0 and D3 (123 atoms): 1,167 s on 16 vCPUs (AMD EPYC).", "r²SCAN+rVV10 relaxation, with the learned potential PET-MAD choosing the steps, 8 runs (108 to 123 atoms): 193 to 1,248 s each on 16 vCPUs (AMD EPYC, Intel Xeon).", "r²SCAN+rVV10 single point, with a search for lower electronic states, 3 runs (108 to 123 atoms): 3,872 to 8,724 s each on 32 vCPUs (AMD EPYC, Intel Xeon).", "r²SCAN+rVV10 relaxation of a molecule in the DFT code, with the learned potential PET-MAD choosing the steps (15 atoms): 24 s on 8 vCPUs (AMD EPYC).", "r²SCAN+rVV10 single point of a molecule in the DFT code, with a search for lower electronic states (15 atoms): 36 s on 8 vCPUs (AMD EPYC).", "r²SCAN+rVV10 force constants by finite differences in the DFT code, 2 runs (123 atoms): 3,053 to 3,735 s each on 16 vCPUs (AMD EPYC).", "r²SCAN+rVV10 force constants by finite differences in the DFT code (15 atoms): 335 s on 8 vCPUs (AMD EPYC).", "rev-vdW-DF2 single point, with a search for lower electronic states, 2 runs (108 to 123 atoms): 333 to 506 s each on 32 vCPUs (AMD EPYC, Intel Xeon).", "optB88-vdW single point, with a search for lower electronic states, 2 runs (108 to 123 atoms): 395 to 526 s each on 32 vCPUs (AMD EPYC, Intel Xeon).", "RPBE single point, with a search for lower electronic states, 2 runs (108 to 123 atoms): 544 to 974 s each on 32 vCPUs (Intel Xeon).", "rev-vdW-DF2 single point of a molecule in the DFT code, with a search for lower electronic states (15 atoms): 18 s on 8 vCPUs (AMD EPYC).", "optB88-vdW single point of a molecule in the DFT code, with a search for lower electronic states (15 atoms): 19 s on 8 vCPUs (AMD EPYC).", "RPBE single point of a molecule in the DFT code, with a search for lower electronic states (15 atoms): 11 s on 8 vCPUs (AMD EPYC)."]}